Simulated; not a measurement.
{"formula": "Y2CoRuAl", "space_group": "Imm2", "property": "magnetic ground state among collinear orders", "method": {"name": "r²SCAN", "program": "dft", "known_error": "On metals of V to Ni other than oxides and halides in our tests, it told rightly whether a magnet has a net moment or is an antiferromagnet in 82 of 96, made strong magnets' net moments 14% too large on average, and gave moments to 13 of 22 that have no magnetic order. Its competing phases and elements may have used any of our builds. Put on one zero, their energies agreed within 0.13 meV per atom in nine of ten, but about one magnetic run in fifty ended in another state."}, "notes": ["The moments are spins alone, and a site's is that within a sphere whose radius is about 0.4 of its atom's shortest bond.", "r²SCAN puts the magnetic metals Cr, Fe and Co too low in energy beside many of their compounds, so one that has been made can seem unstable, most of all where that element is among its competing phases.", "Plain r²SCAN's moments in the antiferromagnetic metals that we tested were about right where the measured ones are large, but 1 to 2 μB too high where those are about 2 μB or less. Plain r²SCAN also gives moments, small or large, to many metals that have no magnetic order."], "caution": "Some of these results are doubtful; see the notes after them.", "values": {"magnetic_order": "antiferromagnetic", "kind_of_order_is_decided_in_this_method": true, "net_moment_μB_per_formula_unit": 0.0, "site_moments_μB": {"Y": [0.03, -0.03], "Co": [1.26, -1.26], "Ru": [0.31, -0.31]}, "list_of_orders": [{"order": "parallel spins", "energy_meV_per_magnetic_atom": 0}, {"order": "spins opposed in none of the Co–Co pairs at 4.18 Å, none at 5.39 Å and half at 5.53 Å", "energy_meV_per_magnetic_atom": 16.9}, {"order": "spins opposed in none of the Co–Co pairs at 4.18 Å, none at 5.39 Å and all at 5.53 Å", "energy_meV_per_magnetic_atom": 17.0}, {"order": "the ground state's order (spins opposed in all of the Co–Co pairs at 4.18 Å, all at 5.39 Å and half at 5.53 Å)", "energy_meV_per_magnetic_atom": 27}]}, "structure": {"cell": {"a": 4.098, "b": 8.599, "c": 5.537}, "sites": [["Y", "4d", 0, 0.2941, 0], ["Co", "2a", 0, 0, 0.2662], ["Ru", "2a", 0, 0, 0.7008], ["Al", "2b", 0, 0.5, 0.4949]], "relaxed_in": "r²SCAN", "starting_structure": "a calculated one from the Open Quantum Materials Database"}, "ground_state": {"method": "r²SCAN", "program": "dft", "energy_above_hull_meV_per_atom": 37}, "notes_on_the_results": {"notes": ["By their coarse meshes of k-points, the list's energies can be several meV off.", "Spins are opposed in all of the Co–Co pairs at 4.10 Å and in half at 5.51 Å. The spins form alternating (101) layers, 3.3 Å apart.", "This is the lowest state found from eight collinear starts. The list's distances and energies, per Co, are from rougher runs with fewer k-points, on the structure relaxed from parallel spins. With the two compared states relaxed and with the full k-points, this state lies 32 meV per Co below parallel spins. The list leaves out further states, from +58 up.", "In its magnetic order, a distortion shifts atoms by up to 0.01 Å, which is averaged out in the structure that is given."]}}